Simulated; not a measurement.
{"series": "MoO2Br2* → MoO2Br* + Br*, on the clean faces of conductors", "what_changes": "the face", "about": "These values are gathered from the members' own records, and the series may have further members that aren't given here. A pair of members is compared in the methods that have both. The methods disagree on it if two put it in opposite orders, each by more than any stated margin, and it's otherwise too close to tell if one is within that margin. Signs are counted likewise. A percentage is null where the mean size is within the margin. Agreement between methods doesn't show that they're right.", "quantities": [{"quantity": "the reaction's energy, in eV", "methods_and_checks": ["Plane-wave PAW DFT. rev-vdW-DF2 made the structures and vibrations, from starts that learned potentials proposed, and r²SCAN+rVV10, optB88-vdW and RPBE are single points on those structures. optB88-vdW is close kin to rev-vdW-DF2, so their agreement shows little, and RPBE has no dispersion, so it binds large fragments too weakly. A star marks what is adsorbed. Each fragment is alone in its cell on a clean face, where a film that grows is crowded and rough. Energies are electronic, with no zero-point energy unless they say so. Against 9 binding energies of H, O and small molecules on Ru, Rh and Ir, derived from measurements, the mean absolute error was 0.33 eV (29% of the mean size) in rev-vdW-DF2, 0.49 (43%) in r²SCAN+rVV10, 0.33 (29%) in optB88-vdW and 0.29 (25%) in RPBE. In rev-vdW-DF2, all of them were too strong. RPBE's error is mostly that of NH₃ and two alkanes, which it binds too weakly or not at all. In rev-vdW-DF2, 7 differences between them of over 0.2 eV (0.61 on average) were 25% off, and 100% had the right sign. So rev-vdW-DF2 missed our pass mark (0.2 eV and 25%, with differences under 50% off and 85% right in sign). Trends between faces are barely tested. No measured case had a halogen, a precursor or a large ligand, or was on Mo or a compound. In all 26 whole reactions that were checked against tabulated enthalpies (of metal halides, carbonyls and RuO₄), all four methods put the way from the gaseous precursor to the film too far uphill, by a mean 1.6 to 1.9 eV a molecule (47% to 57% of the mean size). Their spread doesn't show this error, and how it's shared among the steps is unknown."], "members": [{"member": "Mo(110)", "rev-vdW-DF2": -0.2, "r²SCAN+rVV10": -0.24, "optB88-vdW": -0.24, "RPBE": -0.31}, {"member": "Mo(111)", "rev-vdW-DF2": -0.59, "r²SCAN+rVV10": -0.67, "optB88-vdW": -0.64, "RPBE": -0.69}, {"member": "Mo(321)", "rev-vdW-DF2": -0.6, "r²SCAN+rVV10": -0.59, "optB88-vdW": -0.62, "RPBE": -0.68}, {"member": "Mo₃Si(110)", "rev-vdW-DF2": 0.05, "r²SCAN+rVV10": 0.08, "optB88-vdW": 0.06, "RPBE": -0.27}, {"member": "Mo₅Si₃(110)", "rev-vdW-DF2": -0.78, "r²SCAN+rVV10": -0.75, "optB88-vdW": -0.81, "RPBE": -0.83}, {"member": "hexagonal MoSi₂(10-11)", "note": "Br* moves an atom of the slab by 0.8 Å, so it doesn't simply lie on the face as that was cut.", "rev-vdW-DF2": -0.52, "r²SCAN+rVV10": -0.55, "optB88-vdW": -0.54, "RPBE": -0.49}, {"member": "tetragonal MoSi₂(110)", "rev-vdW-DF2": 0.05, "r²SCAN+rVV10": 0.15, "optB88-vdW": 0.06, "RPBE": -0.06}, {"member": "tetragonal MoSi₂(112)", "note": "MoO2Br* moves distant atoms of the slab by up to 0.41 Å, so its energy may include a change of the face itself.", "rev-vdW-DF2": -1.07, "r²SCAN+rVV10": -1.29, "optB88-vdW": -1.01, "RPBE": -1.37}, {"member": "β-Mo₂N(001)", "rev-vdW-DF2": 0.09, "r²SCAN+rVV10": 0.17, "optB88-vdW": 0.11, "RPBE": 0.13}], "agreement": {"margin": 0.05, "all methods but RPBE": {"on_each_member's_sign": {"agree": 7, "disagree": 0, "too_close_to_tell": 2}, "on_each_pair's_order": {"agree": 31, "disagree": 0, "too_close_to_tell": 5}}, "all methods": {"on_each_member's_sign": {"agree": 7, "disagree": 2}, "on_each_pair's_order": {"agree": 30, "disagree": 0, "too_close_to_tell": 6}}, "r²SCAN+rVV10 against rev-vdW-DF2": {"on_each_member's_sign": {"agree": 7, "disagree": 0, "too_close_to_tell": 2}, "on_each_pair's_order": {"agree": 31, "disagree": 0, "too_close_to_tell": 5}, "mean_difference": -0.0133, "mean_absolute_difference_as_percent_of_the_mean_size": 15.7, "mean_absolute_difference_in_changes_between_members_as_percent_of_their_mean_size": 22.2}, "optB88-vdW against rev-vdW-DF2": {"on_each_member's_sign": {"agree": 7, "disagree": 0, "too_close_to_tell": 2}, "on_each_pair's_order": {"agree": 32, "disagree": 0, "too_close_to_tell": 4}, "mean_difference": -0.00667, "mean_absolute_difference_as_percent_of_the_mean_size": 6.6, "mean_absolute_difference_in_changes_between_members_as_percent_of_their_mean_size": 8.3}, "RPBE against rev-vdW-DF2": {"on_each_member's_sign": {"agree": 7, "disagree": 0, "too_close_to_tell": 2}, "on_each_pair's_order": {"agree": 31, "disagree": 0, "too_close_to_tell": 5}, "mean_difference": -0.111, "mean_absolute_difference_as_percent_of_the_mean_size": 28.9, "mean_absolute_difference_in_changes_between_members_as_percent_of_their_mean_size": 29.3}}}, {"quantity": "the barrier, as the rise from the reactants to the highest of them, the top and the products, in eV", "methods_and_checks": ["Plane-wave PAW DFT. rev-vdW-DF2 made the structures and vibrations, from starts that learned potentials proposed, and r²SCAN+rVV10, optB88-vdW and RPBE are single points on those structures. optB88-vdW is close kin to rev-vdW-DF2, so their agreement shows little, and RPBE has no dispersion, so it binds large fragments too weakly. A star marks what is adsorbed. Each fragment is alone in its cell on a clean face, where a film that grows is crowded and rough. Energies are electronic, with no zero-point energy unless they say so. Against 15 barriers of small molecules on Ru, Rh, Ir and NiAl, derived from measurements (three are those of functionals that match molecular beams, one of them RPBE), the mean absolute error was 0.41 eV (46% of the mean size) in rev-vdW-DF2, 0.50 (55%) in r²SCAN+rVV10, 0.35 (39%) in optB88-vdW and 0.16 (18%) in RPBE. On average rev-vdW-DF2 put the 7 from the gas 0.56 eV (77%) too low, the 5 splittings on the surface 0.29 eV (31%) too low and the 3 recombinations 0.28 eV (22%) too high. In rev-vdW-DF2, 29 differences between them of over 0.2 eV (0.87 on average) were 58% off, and 86% had the right sign. So rev-vdW-DF2 missed our pass mark (0.2 eV and 25%, with differences under 50% off and 85% right in sign). RPBE met it. Trends between faces are barely tested. No measured case had a halogen, a precursor or a large ligand, or was on Mo or a silicide. In all 26 whole reactions that were checked against tabulated enthalpies (of metal halides, carbonyls and RuO₄), all four methods put the way from the gaseous precursor to the film too far uphill, by a mean 1.6 to 1.9 eV a molecule (47% to 57% of the mean size). Their spread doesn't show this error, and how it's shared among the steps is unknown."], "members": [{"member": "Mo(110)", "note": "On PET-MAD the molecule broke as it landed in 97 of 112 tries, so it probably also has a faster way to split than this one.", "rev-vdW-DF2": 0.26, "r²SCAN+rVV10": 0.3, "optB88-vdW": 0.25, "RPBE": 0.23}, {"member": "Mo(111)", "note": "On PET-MAD the molecule broke as it landed in 107 of 112 tries, so it probably also has a faster way to split than this one.", "rev-vdW-DF2": 0.07, "r²SCAN+rVV10": 0.08, "optB88-vdW": 0.06, "RPBE": 0.04}, {"member": "Mo(321)", "note": "On the lowest proposed path DFT couldn't converge this step's saddle, so the barrier is only an estimate, which may be too high or too low. On PET-MAD the molecule broke as it landed in 83 of 112 tries, so it probably also has a faster way to split than this one.", "rev-vdW-DF2": 0.14, "r²SCAN+rVV10": 0.14, "optB88-vdW": 0.13, "RPBE": 0.18}, {"member": "Mo₃Si(110)", "note": "On PET-MAD the molecule broke as it landed in 17 of 112 tries, so it probably also has a faster way to split than this one.", "rev-vdW-DF2": 0.5, "r²SCAN+rVV10": 0.57, "optB88-vdW": 0.48, "RPBE": 0.26}, {"member": "Mo₅Si₃(110)", "note": "On PET-MAD the molecule broke as it landed in 65 of 112 tries, so it probably also has a faster way to split than this one.", "rev-vdW-DF2": 0.52, "r²SCAN+rVV10": 0.62, "optB88-vdW": 0.42, "RPBE": 0.14}, {"member": "hexagonal MoSi₂(10-11)", "note": "Br* moves an atom of the slab by 0.8 Å, so it doesn't simply lie on the face as that was cut.", "rev-vdW-DF2": 0.05, "r²SCAN+rVV10": 0.04, "optB88-vdW": 0.04, "RPBE": 0.0}, {"member": "tetragonal MoSi₂(110)", "note": "On PET-MAD the molecule broke as it landed in 30 of 112 tries, so it probably also has a faster way to split than this one.", "rev-vdW-DF2": 0.2, "r²SCAN+rVV10": 0.3, "optB88-vdW": 0.21, "RPBE": 0.19}, {"member": "tetragonal MoSi₂(112)", "note": "MoO2Br* moves distant atoms of the slab by up to 0.41 Å, so its energy may include a change of the face itself.", "rev-vdW-DF2": 0.11, "r²SCAN+rVV10": 0.0, "optB88-vdW": 0.15, "RPBE": 0.11}, {"member": "β-Mo₂N(001)", "note": "On PET-MAD the molecule broke as it landed in 100 of 112 tries, so it probably also has a faster way to split than this one.", "rev-vdW-DF2": 0.18, "r²SCAN+rVV10": 0.18, "optB88-vdW": 0.17, "RPBE": 0.2}], "agreement": {"margin": 0.05, "all methods but RPBE": {"on_each_member's_sign": {"agree": 7, "disagree": 0, "too_close_to_tell": 2}, "on_each_pair's_order": {"agree": 27, "disagree": 1, "too_close_to_tell": 8}}, "all methods": {"on_each_member's_sign": {"agree": 6, "disagree": 0, "too_close_to_tell": 3}, "on_each_pair's_order": {"agree": 18, "disagree": 3, "too_close_to_tell": 15}}, "r²SCAN+rVV10 against rev-vdW-DF2": {"on_each_member's_sign": {"agree": 7, "disagree": 0, "too_close_to_tell": 2}, "on_each_pair's_order": {"agree": 28, "disagree": 0, "too_close_to_tell": 8}, "mean_difference": 0.0222, "mean_absolute_difference_as_percent_of_the_mean_size": 21.7, "mean_absolute_difference_in_changes_between_members_as_percent_of_their_mean_size": 38.2}, "optB88-vdW against rev-vdW-DF2": {"on_each_member's_sign": {"agree": 8, "disagree": 0, "too_close_to_tell": 1}, "on_each_pair's_order": {"agree": 28, "disagree": 0, "too_close_to_tell": 8}, "mean_difference": -0.0133, "mean_absolute_difference_as_percent_of_the_mean_size": 10.8, "mean_absolute_difference_in_changes_between_members_as_percent_of_their_mean_size": 18.4}, "RPBE against rev-vdW-DF2": {"on_each_member's_sign": {"agree": 7, "disagree": 0, "too_close_to_tell": 2}, "on_each_pair's_order": {"agree": 20, "disagree": 2, "too_close_to_tell": 14}, "mean_difference": -0.0756, "mean_absolute_difference_as_percent_of_the_mean_size": 39.4, "mean_absolute_difference_in_changes_between_members_as_percent_of_their_mean_size": 73.1}}}]}